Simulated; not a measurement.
{"formula": "BaCuGe", "space_group": "P-6m2", "property": "relaxed structure and formation energy", "method": {"name": "r²SCAN", "program": "dft", "known_error": "On alloys and other crystals with few anions or none in our tests, it missed measured formation enthalpies by 0.05 eV per atom and volumes by 1.5% on average. Its competing phases and elements may have used any of our builds. Put on one zero, their energies agreed within 0.13 meV per atom in nine of ten, but about one magnetic run in fifty ended in another state."}, "notes": ["The hull is built from a list of measured and predicted phases of these elements, in the same method. Most of those were relaxed by a learned potential and then loosely by DFT, which in a few left the potential's cell as it was.", "In our tests the cohesive energies of 22 transition metals missed by 0.4 eV per atom on average, and a compound carries its elements' errors in proportion.", "The states at the Fermi level are averaged over about 0.1 eV.", "The formation energy is relative to bcc Ba, fcc Cu and diamond Ge.", "The relaxed crystal is itself among the listed phases, one from the Materials Project."], "caution": "Some of these results are doubtful; see the notes after them.", "values": {"formation_energy_eV_per_atom": -0.412, "energy_above_hull_meV_per_atom": 67, "cohesive_energy_eV_per_atom": 3.68, "band_gap_eV": 0.0, "states_at_fermi_level_per_eV_per_atom": 0.7, "unenhanced_sommerfeld_coefficient_mJ_per_K2_per_mol_of_atoms": 1.64, "density_g_per_cm3": 5.83, "volume_Å3_per_atom": 25.97, "magnetic_order": "none", "dimensions_of_bonding": 3, "is_polar": false, "nearest_neighbours_Å": {"Cu–Ge": 2.45, "Ba–Cu": 3.5}, "neighbours": {"Ba": "6 Cu at 3.50 Å, 6 Ge at 3.50 Å and 6 Ba at 4.24 Å", "Cu": "3 Ge at 2.45 Å and 6 Ba at 3.50 Å", "Ge": "3 Cu at 2.45 Å and 6 Ba at 3.50 Å"}, "lowest_mixture_of_other_formulas": [{"formula": "BaGe", "space_group": "Cmcm", "share_of_atoms": 0.667, "formation_energy_eV_per_atom": -0.719, "structure_is_from": "the Materials Project"}, {"formula": "Cu", "share_of_atoms": 0.333}], "energy_above_that_mixture_meV_per_atom": 67}, "structure": {"cell": {"a": 4.236, "c": 5.013}, "sites": [["Ba", "1a", 0, 0, 0], ["Cu", "1d", "1/3", "2/3", 0.5], ["Ge", "1f", "2/3", "1/3", 0.5]], "relaxed_in": "r²SCAN", "before_relaxation": {"source": "a guess, made by putting other elements into a known structure and scaling its cell", "space_group": "P-6m2", "cell": {"a": 4.601, "c": 4.148}, "sites": [["Ba", "1a", 0, 0, 0], ["Cu", "1d", "1/3", "2/3", 0.5], ["Ge", "1f", "2/3", "1/3", 0.5]]}}, "notes_on_the_results": {"notes": ["DFT reaches this structure both by itself and after a learned potential has taken the relaxation's first steps. No distortion of lower symmetry was looked for, except any that an order of spins or orbitals brings, so the crystal may be unstable against one.", "The crystal's relaxation moved far from the starting structure.", "Another structure of this formula, one from Alexandria in space group P2_13, lies 26 meV per atom below the crystal. That structure has a formation energy of −0.438 eV per atom and 25.2 Å³ per atom, and is listed with 12 atoms in its primitive cell. On its own mesh of k-points, that structure's gap is zero in r²SCAN.", "No lower state came from starting with parallel or opposed spins."]}, "run_times": {"relaxation_and_ground_state": ["The learned potential PET-MAD, first guess at the structure, which DFT may not use (3 atoms): 13 s on 4 vCPUs (AMD EPYC).", "r²SCAN single point, 12 runs: from 6 s (3 atoms, 567 k-points, light settings) to 71 s (6 atoms, 350 k-points, spin-polarised, light settings) on 4 vCPUs (Intel Xeon), summing to 3.8 min.", "r²SCAN relaxation, 3 runs (3 atoms): from 10 s (294 k-points, 3 steps) to 16 s (648 k-points, 5 steps) on 4 vCPUs (Intel Xeon), summing to 39 s.", "r²SCAN relaxation (3 atoms, 3,328 k-points, 5 steps): 14 s on 16 vCPUs (Intel Xeon).", "r²SCAN single point with band energies (3 atoms, 648 k-points, bands at 228 k-points): 25 s on 4 vCPUs (Intel Xeon).", "Together these used 24 vCPU-minutes."]}}